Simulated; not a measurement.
{"formula": "SrSnO3", "space_group": "Cmcm", "property": "point defect", "of": {"defect": "Nd on Sr's site"}, "method": {"name": "HSE06 supercell at one k-point, with the atoms held where r²SCAN left them after a search in PBEsol, and corrected for its size, with the 4f electrons of Nd held in the core, as many as Nd³⁺ has", "program": "VASP 6.6.1, with our DFT code for the band gap and the permittivities, and pydefect 0.10.1 for the correction", "known_error": "This sort of defect wasn't checked systematically, but donors' levels deeper than 0.1 eV were 0.3 eV from measured ones on average, and anion vacancies' 0.5 eV; any level at which the 4f shell of Nd gains or loses an electron is missing, and so is any charge that needs one."}, "notes": ["Charges from +1 to −1 were calculated, in a supercell of 50 atoms whose images lie 9.5 Å apart. There, at one mean-value k-point, away from Γ, VASP relaxed eleven defect structures with PBEsol, and then, with r²SCAN, the best at each charge that the defect held. A relaxation stops, often at its first step in the second functional, once it is predicted to gain under 4 meV more in the first or 8 meV in the second, and that gain is counted. One that runs out of steps may have up to 50 meV left. The size correction (after Kumagai and Oba) uses a static permittivity of 11.0 to 13.3 by axis.", "Only the nearest neighbours are listed, so longer bonds may be left out.", "The remaining notes are on the crystal's structure and ground state.", "The gap in r²SCAN is typically 20 to 30% too narrow, by our tests."], "caution": "Some of these results are doubtful; see the notes after them.", "values": {"host_band_gap_eV": 4.13, "stable_charges": [1, 0], "transition_levels": [{"charges": "+1/0", "above_valence_band_eV": 4.09, "below_conduction_band_eV": 0.03, "kind": "shallow donor"}]}, "structure": {"cell": {"a": 3.187, "b": 10.78, "c": 7.706}, "sites": [["Sr", "4c", 0, 0.2562, 0.25], ["Sn", "4a", 0, 0, 0], ["O", "4c", 0, 0.9337, 0.25], ["O", "8f", 0, 0.3748, 0.5489]], "relaxed_in": "r²SCAN", "starting_structure": "a calculated one from the Alexandria database"}, "ground_state": {"method": "r²SCAN", "program": "our DFT code", "energy_above_hull_meV_per_atom": 68, "magnetic_order": "none"}, "notes_on_the_results": {"notes": ["VASP then ran HSE06 on two of the defect's structures and on the perfect cell, with the atoms held. Those are the states that were stable in r²SCAN or might become so, and the hybrid hasn't tested any other charge. The valence-band top is the perfect cell's highest level, moved by r²SCAN's step from its k-point to the true top, and the gap of 4.1 eV is HSE06's by our DFT code. These values leave out spin–orbit coupling, which hardly changes the ground state's gap.", "As the Fermi level rises through the gap, the defect's charge goes from +1 to 0. (+1/0) is shallow: no deeper state of its electron was found, and a hydrogen-like model with a calculated band mass of 0.34 free-electron masses binds it by roughly 0.034 eV. No negative state was found to be stable in the gap.", "Counting from the valence-band top, the study from r²SCAN's energies, in the same gap, has (+1/0) shallow, about 0.034 eV from the conduction-band bottom by a hydrogen-like model.", "At a charge of +1, it has 8 O at 2.39 to 2.56 Å, where Sr had 8 O at 2.49 to 2.63 Å.", "In HSE06 some of the charge is in a band at a charge of 0, so that state is left out.", "The 4f electrons of Nd are held in the core, so any band edge, level or trapping that they would bring is left out. At a charge of −1 the extra electrons spread widely from each of the search's usual starting structures that settled in PBEsol, whose conduction band lies too low. So four distorted starting structures were relaxed again at a k-point where that band lies 0.61 eV higher. The lowest structure that kept those electrons localised was relaxed in r²SCAN at the usual k-point, and kept them there too.", "These further numbers aren't settled. A state at a charge of 0 isn't counted, since some of the charge is in a band. If it is counted, then by HSE06's own states, at +1 and 0, (+1/0) lies 0.51 eV inside the conduction band. The energy of so spread an electron depends on the cell. At its one k-point, the perfect crystal's lowest empty level lies 0.88 eV above the conduction-band bottom, and the electron gains up to 0.20 eV by exchange with itself.", "A shallow level's depth isn't the hybrid's own, since the model takes its mass and permittivity from the study in r²SCAN. HSE06 often makes so wide a gap too narrow, by a few tenths of an eV or, in the widest, by over 2 eV, so levels may lie further from one edge or both than is given, and one just inside the true gap may be missed.", "The remaining notes are on the crystal's structure and ground state.", "The crystal lies 68 meV per atom above another structure of this formula, a measured one (COD 9014162) in space group Pnma."]}, "run_times": {"this_property": ["Our DFT code, r²SCAN single point (10 atoms, 80 k-points): 4 s on 4 vCPUs (AMD EPYC).", "Our DFT code, HSE06 single point with band energies (10 atoms, 48 k-points, bands at 1 k-point): 31 s on 16 vCPUs (Intel Xeon).", "Our DFT code, r²SCAN single point with band energies (10 atoms, 144 k-points, bands at 4 k-points): 9 s on 4 vCPUs (Intel Xeon).", "Our DFT code, r²SCAN DFPT Γ-point phonons, permittivity and Born charges with their ground state (10 atoms, 80 k-points, further k-points of its own for the field's response): 31 s on 16 vCPUs (Intel Xeon).", "pydefect, finite-size charge corrections, 18 runs: 1 to 3 s each on 4 vCPUs (AMD EPYC), summing to 28 s.", "Its runs, timed or not, include those on the perfect crystal, and the semilocal search for the defect's structures."]}}